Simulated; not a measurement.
{"formula": "Ta2RuPt6", "space_group": "C2/m", "property": "relaxed structure and formation energy", "method": {"name": "r²SCAN", "program": "our DFT code", "known_error": "On alloys and other crystals with few anions or none in our tests, it missed measured formation enthalpies by 0.05 eV per atom and volumes by 1.5% on average. Its competing phases and elements may have used any of our builds. Put on one zero, their energies agreed within 0.13 meV per atom in nine of ten, but about one magnetic run in fifty ended in another state."}, "notes": ["A learned potential took the relaxation's first steps, and DFT finished it. No distortion of lower symmetry was looked for, except any that an order of spins or orbitals brings, so the crystal may be unstable against one.", "The values with spin–orbit coupling rest on a further run, with no atom moved. All the others leave it out. In our tests on six compounds, our DFT code and VASP differed by 0.01 eV per atom on average in the coupling's effect on the formation energy.", "The hull is built from a list of measured and predicted phases of these elements, in the same method. Most of those were relaxed by a learned potential and then loosely by DFT, which in a few left the potential's cell as it was.", "In our tests the cohesive energies of 22 transition metals missed by 0.4 eV per atom on average, and a compound carries its elements' errors in proportion.", "The states at the Fermi level are averaged over about 0.1 eV.", "A label such as Pt1 counts that element's sites, in the structure's order.", "The formation energy is relative to bcc Ta, hcp Ru and fcc Pt.", "Our list of phases has no other structure of this formula, so none was compared."], "values": {"formation_energy_eV_per_atom": -0.614, "energy_above_hull_meV_per_atom": 70, "cohesive_energy_eV_per_atom": 6.87, "band_gap_eV": 0.0, "states_at_fermi_level_per_eV_per_atom": 0.56, "unenhanced_sommerfeld_coefficient_mJ_per_K2_per_mol_of_atoms": 1.32, "density_g_per_cm3": 19.51, "volume_Å3_per_atom": 15.45, "magnetic_order": "none", "formation_energy_with_spin_orbit_eV_per_atom": -0.601, "band_gap_with_spin_orbit_eV": 0.0, "states_at_fermi_level_with_spin_orbit_per_eV_per_atom": 0.54, "dimensions_of_bonding": 3, "is_polar": false, "nearest_neighbours_Å": {"Ta–Pt": 2.66, "Pt–Pt": 2.68, "Ta–Ru": 2.71}, "neighbours": {"Ta": "9 Pt at 2.66 to 2.87 Å, 2 Ru at 2.71 Å and 1 Ta at 3.04 Å [cuboctahedron]", "Ru": "4 Ta at 2.71 Å and 8 Pt (2 at 2.75, 4 at 2.76 and 2 at 2.79 Å) [cuboctahedron]", "Pt1": "7 Pt at 2.68 to 2.91 Å, 1 Ru at 2.75 Å and 4 Ta (2 at 2.76 and 2 at 2.85 Å) [cuboctahedron]", "Pt2": "3 Ta (2 at 2.71 and 1 at 2.87 Å), 8 Pt at 2.74 to 2.94 Å and 1 Ru at 2.79 Å [cuboctahedron]", "Pt3": "2 Ta at 2.66 and 2.79 Å, 2 Ru at 2.76 Å and 8 Pt at 2.77 to 2.94 Å [cuboctahedron]"}, "shortest_distances_of_other_pairs_Å": {"Ru–Ru": 3.89}, "lowest_mixture_of_other_formulas": [{"formula": "TaPt3", "space_group": "P2_1/m", "share_of_atoms": 0.889, "formation_energy_eV_per_atom": -0.769, "structure_is_from": "the Materials Project"}, {"formula": "Ru", "share_of_atoms": 0.111}], "energy_above_that_mixture_meV_per_atom": 70}, "structure": {"cell": {"a": 12.034, "b": 3.886, "c": 6.279, "beta": 108.78}, "sites": [["Ta", "4i", 0.4421, 0, 0.6824], ["Ru", "2a", 0, 0, 0], ["Pt", "4i", 0.1027, 0, 0.6668], ["Pt", "4i", 0.2176, 0, 0.3374], ["Pt", "4i", 0.3359, 0, 0.9938]], "relaxed_in": "r²SCAN", "before_relaxation": {"source": "a calculated one from the Alexandria database", "space_group": "C2/m", "cell": {"a": 12.113, "b": 3.922, "c": 6.321, "beta": 108.74}, "sites": [["Ta", "4i", 0.4421, 0, 0.6824], ["Ru", "2a", 0, 0, 0], ["Pt", "4i", 0.1029, 0, 0.6665], ["Pt", "4i", 0.2174, 0, 0.3374], ["Pt", "4i", 0.336, 0, 0.9944]]}}, "notes_on_the_results": {"notes": ["No lower state came from starting with parallel or opposed spins."]}, "run_times": {"relaxation_and_ground_state": ["The learned potential PET-MAD, first guess at the structure, which DFT may not use (9 atoms): 16 s on 4 vCPUs (Intel Xeon).", "Our DFT code, r²SCAN single point, 9 runs (9 atoms): from 25 s (240 k-points, light settings) to 58 s (225 k-points, spin-polarised, light settings) on 4 vCPUs (Intel Xeon), summing to 5.2 min.", "Our DFT code, r²SCAN single point, 5 runs: from 12 s (9 atoms, 640 k-points) to 22 s (18 atoms, 144 k-points, spin-polarised, light settings) on 16 vCPUs, summing to 80 s.", "Our DFT code, r²SCAN relaxation (9 atoms, 270 k-points, 6 steps): 9 s on 16 vCPUs (AMD EPYC).", "Our DFT code, r²SCAN single point with band energies (9 atoms, 360 k-points, bands at 463 k-points): 14 s on 16 vCPUs (AMD EPYC).", "Our DFT code, r²SCAN single point with density of states (9 atoms, 196 k-points, 1,568-point k-mesh for the density of states): 10 s on 16 vCPUs (AMD EPYC).", "Our DFT code, r²SCAN+SOC single point with density of states (9 atoms, 196 k-points, 1,568-point k-mesh for the density of states): 37 s on 16 vCPUs (AMD EPYC).", "Together these used 62 vCPU-minutes."]}}